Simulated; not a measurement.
{"formula": "Sc2Si2O7", "space_group": "C2/m", "property": "point defect", "of": {"defect": "Pr on Sc's site"}, "method": {"name": "r²SCAN supercell at one k-point, searched from several starting structures in PBEsol, relaxed in VASP, given its energies by single points in our DFT code, corrected for its size, and set against HSE06's band edges, with the 4f electrons of Pr held in the core, as many as Pr³⁺ has", "program": "VASP 6.6.1 for the supercells' structures, with our DFT code for their energies, our DFT code for the band edges and the permittivity, and pydefect 0.10.1 for the correction", "known_error": "This sort of defect wasn't checked systematically, but donors' levels deeper than 0.1 eV were 0.4 eV from measured ones on average, and anion vacancies' 0.6 eV; any level at which the 4f shell of Pr gains or loses an electron is missing, and so is any charge that needs one, and localised holes were up to 0.8 eV too deep; formation energies were 0.5 eV off for Schottky and Frenkel pairs, nearly all in halides, and a like calculation of neutral oxygen vacancies was 0.8 eV off. All those tests but the oxygen vacancies' had VASP's energies for the supercells, and not our DFT code's. The cells weren't relaxed again in our DFT code, which would usually change the energies only slightly. A capture's relaxation and emission peak are more sensitive to that."}, "notes": ["Charges from +2 to −2 were calculated, in a supercell of 88 atoms whose images lie 10.2 Å apart. There, at one mean-value k-point, away from Γ, VASP relaxed 15 defect structures with PBEsol, and then, with r²SCAN, the best at each charge that the defect held. A relaxation stops, often at its first step in the second functional, once it is predicted to gain under 4 meV more in the first or 8 meV in the second, and that gain is counted. One that runs out of steps may have up to 50 meV left. The size correction (after Kumagai and Oba) uses a static permittivity of 8.6 to 11.3 by axis.", "The 4f electrons of Pr are held in the core, so any band edge, level or trapping that they would bring is left out.", "An electron that might trap itself beside it wasn't sought. Only the nearest neighbours are listed, so longer bonds may be left out. HSE06 often makes so wide a gap too narrow, by a few tenths of an eV or, in the widest, by over 2 eV, so levels may lie further from one edge or both than is given, and one just inside the true gap may be missed. The edges' error also passes into the formation energies of charged states, and of those with a shallow or localised carrier.", "The remaining notes are on the crystal's structure and ground state.", "The gap in r²SCAN is typically 20 to 30% too narrow, by our tests."], "values": {"host_band_gap_eV": 6.39, "stable_charges": [1, 0], "transition_levels": [{"charges": "+1/0", "above_valence_band_eV": 1.08, "below_conduction_band_eV": 5.31, "kind": "hole localised at the defect"}], "formation_energy_with_fermi_level_at_valence_band_top_eV": {"+1": -0.36, "0": 0.72}, "formation_energy_with_fermi_level_in_mid_gap_eV": 0.72, "growth_for_these_energies": {"favours_the_defect": "most", "chemical_potentials_from_elements_at_0_K_eV": {"Pr": -7.89, "Sc": -7.99}, "in_equilibrium_with": ["solid Pr₂Si₂O₇ from the Materials Project"]}, "unpaired_electrons_outside_4f_shells": {"+1": 1, "0": 0}, "capture_of_a_carrier": {"charge_before": 1, "captures": "electron", "zero_phonon_line_eV": 5.31, "relaxation_energy_eV": 1.46, "mean_phonon_energy_meV": 70, "huang_rhys_factor": 20.9, "classical_barrier_to_nonradiative_capture_eV": 2.54, "emission_peak_if_radiative_eV": 3.85, "emission_width_at_300_K_eV": 0.8}}, "structure": {"cell": {"a": 6.514, "b": 8.5, "c": 4.688, "beta": 102.81}, "sites": [["Sc", "4g", 0, 0.3097, 0], ["Si", "4i", 0.2239, 0, 0.408], ["O", "2c", 0, 0, 0.5], ["O", "4i", 0.3939, 0, 0.7204], ["O", "8j", 0.2359, 0.1575, 0.2131]], "relaxed_in": "r²SCAN", "starting_structure": "a measured one from the Crystallography Open Database"}, "ground_state": {"method": "r²SCAN", "program": "our DFT code", "energy_above_hull_meV_per_atom": 0, "magnetic_order": "none"}, "notes_on_the_results": {"notes": ["Aligned by the mean electrostatic potential, HSE06's valence-band top lies 0.80 eV below r²SCAN's, and its conduction-band bottom 0.61 eV above r²SCAN's, whose gap is 4.98 eV with the supercell's settings. Unless it is said below, a deep level stays put while those edges move, so its depth changes by that edge's shift.", "The formation energies and levels are from single points in our DFT code with r²SCAN, at the same k-point, on the structures that VASP relaxed: the perfect cell's and the defect's at charges of +2, +1 and 0, and also as the trapped hole distorts it. The elements' energies are our DFT code's too, as the chemical potentials are. The structures, the spins, the orbitals that decide which states count and the relaxation that follows a capture are VASP's. So are r²SCAN's own gap and band edges above, and the energy by which the perfect crystal traps a carrier, which therefore compares only roughly with the energies here. Our DFT code holds the 4f electrons of Pr in the core too, with an f projector that was set by agreement with VASP.", "At the level (+1/0) the hole is localised on a pair of O that were 2.66 Å apart. Its energy is taken from the orbital that it empties, in the distorted cell with that orbital filled, since r²SCAN would spread it out, and moves with the valence-band top from r²SCAN to HSE06.", "At a charge of 0, it has 6 O at 2.28 to 2.44 Å, where Sc had 6 O at 2.09 to 2.19 Å. At a charge of +1 the defect has the localised hole. It is shared by two O, which close from 2.66 to 2.27 Å and hold 44% of its orbital each.", "At a charge of +1 the defect can capture an electron from the conduction-band bottom, which frees 5.31 eV. The atoms then move, by 2.5 amu^½ Å in mass-weighted distance, and give 1.46 eV to phonons, so the emission peaks at 3.85 eV. Of that relaxation, 0.35 eV is the correction for the cell's size, mostly for the ions' polarisation beyond it. The motion and its forces are only those within the cell. By the forces that set off that motion, the phonons' mean energy is 70 meV, and so the Huang–Rhys factor is 21. That makes the band 0.75 eV wide at half its height in the cold, and 0.80 eV at 300 K. The two states' parabolas cross 2.5 eV up, which is the classical barrier to capture without light. Any error in HSE06's gap passes into these energies. Stiff modes rule the phonons' mean energy, so the Huang–Rhys factor is a lower bound. This isn't the light of a transition within Pr's own d or f shells, which wasn't calculated. The electron is taken from its band's edge, though by this method it first traps itself in this crystal, by 0.48 eV, which would lower the zero-phonon line by as much. In our tests in GaN, this method's emission peaks were 0.15 to 0.9 eV too low.", "By this method a hole also traps itself in the perfect crystal, by 0.85 eV, so no more than the rest of its depth binds it to the defect.", "O₂ is taken as no richer than at 1000 K and 1 bar, and all else is at 0 K. With the Fermi level near enough to the valence-band top its energy may be below zero, and if so it would form until it had pushed the Fermi level back.", "At one or more charges, the potentials at the distant atoms, on which the correction for the supercell's size is aligned, disagree among themselves. So that correction is unusually uncertain there, and the values that it's likeliest to spoil aren't given."]}, "run_times": {"this_property": ["Our DFT code, r²SCAN single point, 2 runs: 6 s (11 atoms, 80 k-points) and 35 s (88 atoms, 1 k-point) on 4 vCPUs.", "Our DFT code, r²SCAN single point, 4 runs (88 atoms, 1 k-point): from 11 s to 26 s (spin-polarised, charged cell) on 16 vCPUs (Intel Xeon), summing to 63 s.", "Our DFT code, HSE06 single point with band energies (11 atoms, 48 k-points, bands at 2 k-points): 16 s on 16 vCPUs (AMD EPYC).", "Our DFT code, r²SCAN single point with band energies, 2 runs (11 atoms, 144 k-points): 8 s (bands at 4 k-points) and 21 s (bands at 18 k-points) on 4 vCPUs.", "Our DFT code, r²SCAN DFPT Γ-point phonons, permittivity and Born charges with their ground state (11 atoms, 80 k-points, further k-points of its own for the field's response): 67 s on 16 vCPUs (Intel Xeon).", "pydefect, finite-size charge corrections, 22 runs: 2 to 4 s each on 4 vCPUs (AMD EPYC), summing to 62 s.", "Its runs, timed or not, include those on the perfect crystal, and any on an element, but not those behind its hull of competing phases."]}}